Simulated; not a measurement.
{"formula": "Zr3GeO", "space_group": "Cmcm", "property": "plasma frequency and Fermi velocity", "method": {"name": "r²SCAN", "program": "The DFT code and BoltzTraP2 26.3.1", "known_error": "In our tests on 28 metals, its plasma frequencies missed the measured ones by 13% in the median and were mostly too high, most of all in the magnets Fe and FeSn, at 1.7 and 2.6 times the measured."}, "notes": ["BoltzTraP2 interpolated the bands from 551 irreducible k-points. The sums over the Fermi surface are at 300 K, without spin–orbit coupling. The plasma frequency is Drude's, unscreened. All electrons are taken to have one mean free path λ, which isn't calculated. Correlations that make electrons heavier are left out."], "structure": {"cell": {"a": 3.544, "b": 11.077, "c": 8.553}, "sites": [["Zr", "4c", 0, 0.0577, 0.25], ["Zr", "8f", 0, 0.3637, 0.0536], ["Ge", "4c", 0, 0.7462, 0.25], ["O", "4a", 0, 0, 0]], "relaxed_in": "r²SCAN", "starting_structure": "a calculated one from the Open Quantum Materials Database"}, "values": {"plasma_frequency_eV": 2.98, "rms_fermi_velocity_1e5_m_per_s": 4.06, "resistivity_times_mean_free_path_1e-16_ohm_m2": 25.0, "lowest_plasma_frequency_eV": 2.02, "highest_plasma_frequency_eV": 3.57, "resistivity_times_mean_free_path_along_best_axis_1e-16_ohm_m2": 19.0, "resistivity_times_mean_free_path_along_worst_axis_1e-16_ohm_m2": 49.3}, "ground_state": {"method": "r²SCAN", "program": "dft", "energy_above_hull_meV_per_atom": 27, "magnetic_order": "none"}, "notes_on_the_results": {"notes": ["The plasma frequency is 3.57 eV along c, 3.15 along a and 2.02 along b, with a root mean square of 2.98.", "The resistivity times λ is 19.0 × 10⁻¹⁶ Ω m² along a, 21.4 along c and 49.3 along b, with a harmonic mean of 25.0."]}, "run_times": {"this_property": ["r²SCAN single point with band energies, 5 runs (10 atoms, 288 k-points): from 7 s (bands at 88 k-points) to 30 s (bands at 320 k-points) on 16 vCPUs, summing to 76 s.", "BoltzTraP2, band interpolation and Boltzmann transport, 3 runs (10 atoms, 8 bands): from 4 s (88 irreducible k-points) to 5 s (551 irreducible k-points) on 4 vCPUs (AMD EPYC), summing to 14 s.", "Together these used 21 vCPU-minutes."]}}